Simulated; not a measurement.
{"formula": "TiW3", "space_group": "Fm-3m", "property": "barrier to an atom's migration", "of": {"atom": "W", "mechanism": "vacancy", "path": "the easiest"}, "method": {"name": "r²SCAN in a supercell, on paths from nudged elastic bands in the learned potential PET-MAD", "program": "The DFT code, with UPET 0.3.1 and ASE 3.30 for the paths"}, "notes": ["The barrier is the least energy, above the lowest form of one isolated vacancy, at which the hops that were found join into an endless path. The energy to make the vacancy, its binding to other defects, and zero-point motion are left out.", "The supercell has 64 atoms and repeats every 10.9 Å, with the crystal's lattice held. The vacancy is neutral, since the crystal is a metal.", "The potential's own values come from structures that the learned potential PET-MAD relaxed and DFT didn't. The potential was trained on r²SCAN.", "Only hops between W's own sites were tried, though in an alloy a path through another element's may be lower.", "An element's sites are numbered in the order in which the structure lists them.", "Fixed settings of the search for hops, unless a run says otherwise: BFGS relaxes the defect's forms to 0.015 eV/Å or for 150 steps, whichever comes first. A band starts with 5 to 9 images between its ends, and has springs of 1 eV/Å² and the improved tangent. FIRE moves it to 0.3 eV/Å or for 25 steps, and then, with its top image climbing and looser limits for the others, to 0.04 eV/Å or for 80 steps. A band that passes a resting place is split there. A top image that hasn't settled is then moved on its own, by BFGS. A hop is given up if its ends relax to other places, if over 0.12 eV/Å is left on its top image, or if an atom jumps over 2.2 Å between images. In a larger cell BFGS relaxes each form and saddle to 0.01 eV/Å or for 110 steps, with a saddle kept from moving along its band. Any band still running 120 minutes into the search is stopped, and so is any relaxation at 180 minutes.", "Fixed settings of DFT's correction of a hop: it takes up to 10 quasi-Newton steps, which start from the potential's force constants and move no atom over 0.2 Å. They end once the next is predicted to change the energy by under 0.02 eV, or 0.06 after the last that is allowed, and that change is added. A saddle whose first forces reach 0.15 eV/Å (rms) is also tested by a step off it, if any step is left.", "The values leave out spin–orbit coupling."], "caution": "Some of these results are doubtful; see the notes after them.", "structure": {"cell": {"a": 6.32}, "sites": [["Ti", "4a", 0, 0, 0], ["W", "4b", 0.5, 0.5, 0.5], ["W", "8c", 0.25, 0.25, 0.25]], "relaxed_in": "r²SCAN", "starting_structure": "an ordered model of a disordered alloy, made by putting other elements into a structure from the Materials Project or the Crystallography Open Database and relaxing it with the learned potential PET-OMat"}, "values": {"barrier_eV": 2.68, "path_crosses_the_crystal": "in all three directions", "hops_calculated_in_DFT": [{"between": "W2 and W1", "length_Å": 2.74, "direction": "along ⟨111⟩", "saddle_above_the_lowest_form_eV": 2.68}], "energy_above_the_lowest_form_eV": {"W2": 0.0, "W1": 1.98}, "neighbours_of_the_moving_atom": {"at_the_limiting_saddle": "3 W at 2.63 Å and 3 Ti at 2.69 Å", "nearest_other_atom_there": "W at 3.31 Å", "nearest_W_there_had_they_not_moved": "2.61 Å", "nearest_W_when_it_is_on_its_lattice_site": "8 at 2.74 Å"}, "by_the_learned_potential_alone": {"barrier_without_size_correction_eV": 2.83, "energies_along_the_limiting_hop_without_size_correction_eV": [0.0, 0.84, 2.32, 2.61, 2.65, 2.83, 2.61], "limiting_hop_bows_by_Å": 0.0}}, "ground_state": {"method": "r²SCAN", "program": "dft", "energy_above_hull_meV_per_atom": 35, "magnetic_order": "none"}, "notes_on_the_results": {"notes": ["As the potential relaxes it in this supercell, without DFT, the vacancy is lowest at W2. It is 2.61 eV higher at W1.", "The barrier isn't corrected for the strain between the defect and its periodic copies, which is often worth 0.1 eV. The potential's correction, from a cell of 256 atoms (17.9 Å), wasn't applied, since the potential is too far from r²SCAN here.", "On the potential's vacancy and saddle, r²SCAN found forces of 0.16 eV/Å (rms). Relaxing them in r²SCAN moved atoms by up to 0.81 Å. That took 1 step for the vacancy and 6 steps for the saddle.", "In the supercell the potential has 2.83 eV for the saddle that limits its own easiest path, and on the same structures, with no atom moved, a second potential, PET-OMat, has 2.12 eV.", "The search follows a limited number of forms and hops, and can miss a lower path. Of 2 candidate hops, 1 was followed to a saddle.", "The remaining notes are on the crystal's structure and ground state.", "Another structure of this formula, one built by analogy with a form of TiMo₃, in space group Immm, lies 12 meV per atom below the crystal."]}, "run_times": {"this_property": ["The learned potential PET-MAD, relaxations and nudged elastic bands for a vacancy's hops (63 atoms, at least 1 path, minima and saddles relaxed again with 255 atoms): 75 s on 16 vCPUs (AMD EPYC).", "The learned potential PET-MAD, finite-difference Hessian to precondition DFT's steps, 3 runs (63 atoms): 35 to 43 s each on 4 vCPUs (Intel Xeon), summing to 2.0 min.", "r²SCAN single point, 12 runs (63 atoms, 4×4×4 k-mesh): 27 s to 3.2 min each on 16 vCPUs (AMD EPYC), summing to 14 min.", "Together these used 4.2 vCPU-hours."]}}